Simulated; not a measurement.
{"formula": "Sc3Au4Zn", "space_group": "P4/mmm", "property": "Mössbauer parameters", "of": {"nucleus": "197Au"}, "method": {"name": "r²SCAN", "program": "dft", "known_error": "Those of linear gold(I) were 11 to 38% too small, and those of square-planar gold(III) up to 1.9 mm/s off, most of all where the measured one is near zero."}, "notes": ["Spin–orbit coupling is left out, which can move the gradients at and beside Au. In our tests it moved some heavy elements' by next to nothing, and Bi's in Bi₂Se₃ by over half.", "The line was fitted to shifts from −1.47 to +2.45 mm/s, so one outside that range may be further off."], "caution": "Some of these results are doubtful; see the notes after them.", "values": {"sites": {"Au1": {"isomer_shift_mm_per_s": null, "quadrupole_splitting_mm_per_s": 0.21, "Vzz_1e21_V_per_m2": 1.97, "asymmetry": 0, "Vzz_axis": "along c"}, "Au2": {"isomer_shift_mm_per_s": null, "quadrupole_splitting_mm_per_s": -0.97, "Vzz_1e21_V_per_m2": -9.11, "asymmetry": 0, "Vzz_axis": "along c (towards a neighbouring Au)"}}}, "structure": {"cell": {"a": 3.334, "c": 13.266}, "sites": [["Sc", "1a", 0, 0, 0], ["Sc", "2g", 0, 0, 0.2624], ["Au", "2h", 0.5, 0.5, 0.129], ["Au", "2h", 0.5, 0.5, 0.3858], ["Zn", "1b", 0, 0, 0.5]], "relaxed_in": "r²SCAN", "starting_structure": "a calculated one from the Alexandria database"}, "ground_state": {"method": "r²SCAN", "program": "dft", "energy_above_hull_meV_per_atom": 67, "magnetic_order": "none"}, "notes_on_the_results": {"notes": ["The parameters are for atoms at rest. Velocities are for the γ ray of 77.3 keV. The splitting has the sign of eQVzz, for the ground level's tabulated quadrupole moment Q of +547 mb (Stone, IAEA, INDC(NDS)-0833, 2021). A site's number counts its element's sites in the structure's order.", "At Au1 the isomer shift comes out as +5.60 mm/s.", "At Au1, a coarser mesh of k-points changes the quadrupole splitting by 0.04 mm/s.", "At Au2 the isomer shift comes out as +4.85 mm/s.", "By Löwdin's projections in the DFT code, Au1's d orbitals hold 9.61 electrons, and dxy + dx²−y² − (dxz + dyz)/2 − dz² is 0.00, with z along the axis of Vzz; Au2's d orbitals hold 9.67 electrons, and dxy + dx²−y² − (dxz + dyz)/2 − dz² is 0.00, with z along the axis of Vzz. These counts move charge from anions to cations, so they compare only between sites with like neighbours, and to about 0.03 electron. A positive imbalance makes Vzz more positive, but uneven p orbitals, which aren't counted, often outweigh it.", "The isomer shift is against a source in Pt, from the density at the nucleus by a straight line that is fitted to the measured shifts of 12 sites. It misses those by nearly a fifth of their range, so the shift isn't given as a value."]}, "run_times": {"this_property": ["r²SCAN single point with electric field gradients (8 atoms, 2,592 k-points): 2.0 min on 4 vCPUs (Intel Xeon).", "r²SCAN single point with electric field gradients on a coarser k-mesh as a check (8 atoms, 1,350 k-points): 50 s on 4 vCPUs (Intel Xeon).", "r²SCAN single point (8 atoms, 576 k-points): 24 s on 4 vCPUs (AMD EPYC).", "Together these used 13 vCPU-minutes."]}}